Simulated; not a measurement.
{"formula": "LaZnTl", "space_group": "P6_3/mmc", "property": "shifts of the vibrations at Γ with pressure", "method": {"name": "harmonic modes at Γ, from force constants by displacements in r²SCAN, in cells with 2% less and more volume, with the shape and atoms relaxed, in the same magnetic order", "program": "The DFT code, with our own scripts for the modes and their slopes", "known_error": "In our only test on a metal, Sb, the slope was nearly twice the measured one, while in 14 insulators without moments, half of 62 measured slopes, all under 10 cm⁻¹ per GPa, were met within 0.4."}, "notes": ["A Grüneisen parameter is −d ln ν/d ln V, and a slope is that times the frequency over the bulk modulus, both at zero pressure and 0 K.", "A line whose frequency is imaginary or zero is given no shift.", "Under 50 cm⁻¹ neither a Grüneisen parameter nor a slope counts as a value, since a small error in the forces can change them much.", "In our tests, two codes' Grüneisen parameters differed by up to 0.15 for lines above 170 cm⁻¹, and mostly by up to 0.4 for those from 90 to 150, and none under 90 was compared. For a line near 90 cm⁻¹ that pressure softens fast, they were −5.9 and −4.4.", "A negative frequency is an imaginary one.", "The k-points can move a metal's low modes far: in our tests a denser mesh raised one by half in one metal, and made a large imaginary one real in another.", "The vibrations are calculated without spin–orbit coupling, which can shift them with such heavy atoms.", "The remaining notes are on the crystal's structure and ground state.", "A real form can lie above another if it is made at high pressure or temperature. DFT can also misrank two forms, as r²SCAN puts rutile above anatase, and hcp Co above bcc."], "caution": "Some of these results are doubtful; see the notes after them.", "structure": {"cell": {"a": 4.763, "c": 8.003}, "sites": [["La", "2a", 0, 0, 0], ["Zn", "2c", "1/3", "2/3", 0.25], ["Tl", "2d", "1/3", "2/3", 0.75]], "relaxed_in": "r²SCAN", "starting_structure": "a calculated one from the Materials Project"}, "values": {"highest_mode_slope_cm-1_per_GPa": null, "highest_mode_gruneisen_parameter": null, "least_gruneisen_parameter_of_modes_from_50_cm-1": null, "modes": [{"frequency_cm-1": -99, "symmetry": "A2u", "allowed_in": "infrared", "gruneisen_parameter": null, "slope_cm-1_per_GPa": null, "kinetic_energy_and_motion": "Zn 70%, Tl 30%"}, {"frequency_cm-1": 45, "symmetry": "B1g", "allowed_in": "neither Raman nor infrared", "gruneisen_parameter": null, "slope_cm-1_per_GPa": null, "kinetic_energy_and_motion": "Zn 100%"}, {"frequency_cm-1": 53, "symmetry": "B1g", "allowed_in": "neither Raman nor infrared", "gruneisen_parameter": null, "slope_cm-1_per_GPa": null, "kinetic_energy_and_motion": "Tl 100%"}, {"frequency_cm-1": 65, "symmetry": "E2g", "allowed_in": "Raman", "gruneisen_parameter": null, "slope_cm-1_per_GPa": null, "kinetic_energy_and_motion": "Tl 78%, Zn 22%"}, {"frequency_cm-1": 85, "symmetry": "E2u", "allowed_in": "neither Raman nor infrared", "gruneisen_parameter": null, "slope_cm-1_per_GPa": null, "kinetic_energy_and_motion": "La 100%"}, {"frequency_cm-1": 87, "symmetry": "A2u", "allowed_in": "infrared", "gruneisen_parameter": null, "slope_cm-1_per_GPa": null, "kinetic_energy_and_motion": "La 65%, Tl 20%"}, {"frequency_cm-1": 106, "symmetry": "E1u", "allowed_in": "infrared", "gruneisen_parameter": null, "slope_cm-1_per_GPa": null, "kinetic_energy_and_motion": "La 66%, Tl 30%"}, {"frequency_cm-1": 128, "symmetry": "B2u", "allowed_in": "neither Raman nor infrared", "gruneisen_parameter": null, "slope_cm-1_per_GPa": null, "kinetic_energy_and_motion": "La 100%"}, {"frequency_cm-1": 159, "symmetry": "E1u", "allowed_in": "infrared", "gruneisen_parameter": null, "slope_cm-1_per_GPa": null, "kinetic_energy_and_motion": "Zn 79%, Tl 20%"}, {"frequency_cm-1": 161, "symmetry": "E2g", "allowed_in": "Raman", "gruneisen_parameter": null, "slope_cm-1_per_GPa": null, "kinetic_energy_and_motion": "Zn 78%, Tl 22%"}], "bulk_modulus_GPa": 57, "percent_change_of_axes_for_1_percent_of_volume": {"a": 0.21, "c": 0.58}}, "ground_state": {"method": "r²SCAN", "program": "dft", "energy_above_hull_meV_per_atom": 45, "magnetic_order": "ferromagnetic", "kind_of_order_is_decided_in_this_method": false}, "notes_on_the_results": {"notes": ["If it's really a metal, free electrons largely hide the infrared lines.", "An imaginary frequency means that in r²SCAN the crystal would distort along that vibration. Moving the atoms along the vibration at 99i cm⁻¹ would lower the space group to P6_3mc.", "No shift counts as a value, since the structure is unstable as calculated.", "Its harmonic spectrum, by frozen waves, has a mode of 96i cm⁻¹ at Γ, so the crystal may distort at 0 K, and all of this is for the undistorted structure. r²SCAN can invent an imaginary mode in a magnetic metal: in our test it gave a stable ferromagnet (hcp Co) a large one, in two programs.", "The remaining notes are on the crystal's structure and ground state.", "The crystal lies 45 meV per atom above another structure of this formula, one from OQMD in space group P6_3mc.", "DFT often gives a metal weak moments that the real one lacks, so this one's may not be real."]}, "run_times": {"this_property": ["r²SCAN relaxation in a fixed cell, 5 runs (6 atoms, 726 k-points, spin-polarised, 1 step): 12 to 15 s each on 16 vCPUs (AMD EPYC), summing to 64 s.", "r²SCAN finite-difference Γ-point phonons with their ground state, 3 runs (6 atoms, 726 k-points, spin-polarised): 2.5 to 4.2 min each on 16 vCPUs (Intel Xeon), summing to 10 min.", "Together these used 3.0 vCPU-hours."]}}